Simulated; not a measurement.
{"formula": "Cu2MnSnTeSe3", "space_group": "Cm", "property": "magnetic ordering temperature, exchange couplings and magnons", "method": {"name": "r²SCAN+rVV10 fit to collinear orders' energies, with a classical Monte Carlo", "program": "The DFT code and UppASD 6.0.2", "known_error": "On insulators in our tests, it came within a quarter of the measured ordering temperature for 8 of 17, and was mostly too high."}, "notes": ["These values belong to the calculated collinear order, which may well not be the real one, and another order would have others.", "The couplings are from the energies of collinear orders, with the relaxed crystal held. 18 runs were made, in cells of up to 32 atoms. The k-meshes have 24 to 60 points.", "The Curie–Weiss temperature is much rougher than an ordering temperature, and can have the wrong sign where couplings compete.", "With the same couplings, quantum spins S would have mean-field and Curie–Weiss temperatures (S + 1)/S times as large as these classical ones.", "For Cr, Mn, Fe and Ni, r²SCAN's couplings are about 1.2 to 2.2 times too strong (judging by Alaei et al., arXiv:2504.15764). Classical spins order too low, which partly hides that in the temperature.", "The values leave out spin–orbit coupling.", "The remaining notes are on the crystal's structure and ground state.", "r²SCAN+rVV10 can choose the wrong magnetic order, or give one to a crystal that really has none."], "caution": "Some of these results are doubtful; see the notes after them.", "structure": {"cell": {"a": 8.263, "b": 8.247, "c": 7.08, "beta": 125.23}, "sites": [["Cu", "4b", 0, 0.2373, 0], ["Mn", "2a", 0.5012, 0, 0.5307], ["Sn", "2a", 0.0159, 0, 0.5142], ["Te", "2a", 0.6082, 0, 0.2331], ["Se", "2a", 0.1284, 0, 0.241], ["Se", "4b", 0.1432, 0.2508, 0.7851]], "relaxed_in": "r²SCAN+rVV10", "starting_structure": "a calculated one from the Open Quantum Materials Database"}, "values": {"neel_temperature_K": null}, "ground_state": {"method": "r²SCAN+rVV10", "program": "dft", "energy_above_hull_meV_per_atom": 41, "magnetic_order": "antiferromagnetic"}, "notes_on_the_results": {"notes": ["The fit is too poor for any of the figures below to be given as a value. Such a misfit comes from couplings of more than two spins, from orbitals that are filled differently in different orders, or from longer couplings than could be fitted.", "They are fitted to E = −Σ J e·e over pairs of unit vectors, so a positive J favours parallel spins. There are 6 couplings, out to 8.3 Å, which take in those of longer bonds. Of the couplings, 2 are too small to tell from none, and taken as none. The fit misses the energies by 1.2 meV per spin, where those energies span 15 meV per spin. The spins are Mn 5.0 μB, by the orders' net moments.", "The chief couplings in meV, each with the first atom's number of such neighbours and how their spins lie: Mn–Mn −0.75 (4 at 5.84 Å, half opposed), −0.86 (4 at 7.10 Å, half opposed), −2.82 (2 at 8.25 Å, opposed), −2.56 (2 at 8.26 Å, opposed).", "All of one atom's couplings add up to: Mn +10.8 meV. In such a sum each counts as positive where it favours this order. In the model, parallel spins lie 14 meV per spin above this order, with the structure held.", "Cooled in UppASD, the model ends in a spiral or canted state, 0.12 meV per spin below this order. That gain is 2.2% of the cooled state's energy. In that state the Mn–Mn pairs at 5.84 Å that are opposed in this order have a mean cosine of +0.99, and the Mn–Mn pairs at 5.84 Å that are parallel in this order have a mean cosine of −0.99. The gain is under twice what the fit misses its own energies by, so it doesn't show which state is really lower.", "In a classical Monte Carlo (UppASD) the cooled state orders at 22 K, against 42 K in mean field. That state isn't the collinear order that was calculated. The order's stiffness depends on distant couplings, which stand in for all longer ones, so the Monte Carlo's figure is rough. The Curie–Weiss temperature is −67 K.", "The remaining notes are on the crystal's structure and ground state.", "The ground state's band edges weren't searched for again with spin–orbit coupling, so its gap with that may be too wide.", "Calculated moments can open a gap as narrow as this crystal's in one that is really a metal, as r²SCAN's do in TaSe₂, though a real gap may also be wider."]}, "run_times": {"this_property": ["r²SCAN+rVV10 single point, 18 runs (spin-polarised): from 18 s (16 atoms, 50 k-points) to 68 s (32 atoms, 24 k-points) on 16 vCPUs (AMD EPYC), summing to 12 min.", "UppASD, classical Heisenberg Monte Carlo temperature scan with the model's ground state (2 spins and 12 couplings per cell, supercells of some thousands of spins): 27 s on 16 vCPUs (Intel Xeon).", "Together these used 3.2 vCPU-hours."]}}